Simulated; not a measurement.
{"formula": "Tm2Fe2Si2C", "space_group": "C2/m", "property": "magnetic ground state among collinear orders", "method": {"name": "r²SCAN", "program": "our DFT code", "known_error": "On metals of V to Ni other than oxides and halides in our tests, it told rightly whether a magnet has a net moment or is an antiferromagnet in 82 of 96, made strong magnets' net moments 14% too large on average, and gave moments to 13 of 22 that have no magnetic order. Its competing phases and elements may have used one too. Put on one zero, their energies agreed within 0.13 meV per atom in nine of ten, but about one magnetic run in fifty ended in another state."}, "notes": ["The moments are spins alone, and a site's is that within a sphere whose radius is about 0.4 of its atom's shortest bond.", "Tm is calculated as trivalent, with its 4f electrons held in the core, so their moment and levels are left out. Its PAW file is pslibrary's, regenerated with an added f projector that was set by agreement with VASP.", "r²SCAN can give a metal moments that are too large, or that the real one lacks, and can choose the wrong order."], "caution": "Some of these results are doubtful; see the notes after them.", "values": {"magnetic_order_without_4f_moments": "antiferromagnetic", "kind_of_order_is_decided_in_this_method": true, "net_moment_without_4f_moments_μB_per_formula_unit": 0.0, "site_moments_without_4f_moments_μB": {"Fe": [1.31, -1.31]}, "list_of_orders": [{"order": "the ground state's order (spins opposed in half of the Fe–Fe pairs at 2.84 Å, all at 3.53 Å and none at 4.98 Å)", "energy_meV_per_magnetic_atom": -7.9}, {"order": "spins opposed in all of the Fe–Fe pairs at 2.84 Å, all at 3.53 Å and none at 4.98 Å (0.7 μB on Fe)", "energy_meV_per_magnetic_atom": -7.4}, {"order": "spins opposed in none of the Fe–Fe pairs at 2.84 Å, all at 3.53 Å and none at 4.98 Å (0.4 μB on Fe)", "energy_meV_per_magnetic_atom": -4.2}, {"order": "spins opposed in all of the Fe–Fe pairs at 2.84 Å, all at 3.53 Å and all at 4.98 Å (0.6 μB on Fe)", "energy_meV_per_magnetic_atom": -3.6}, {"order": "no moments", "energy_meV_per_magnetic_atom": 0}]}, "structure": {"cell": {"a": 10.448, "b": 3.883, "c": 6.676, "beta": 129.17}, "sites": [["Tm", "4i", 0.4416, 0, 0.1745], ["Fe", "4i", 0.2024, 0, 0.3048], ["Si", "4i", 0.1565, 0, 0.6047], ["C", "2a", 0, 0, 0]], "relaxed_in": "r²SCAN", "starting_structure": "a calculated one from the Materials Project"}, "measured": ["The measured magnetic order of its Tm atoms is antiferromagnetic, by neutron powder diffraction, on a polycrystal, at low temperature (Susilo et al., Physical Review B, 2019). The calculation holds the 4f electrons of Tm in the core, and so leaves out their moments.", "A real order can be non-collinear, or repeat over a longer distance than any of the few arrangements that are calculated."], "ground_state": {"method": "r²SCAN", "program": "our DFT code", "energy_above_hull_meV_per_atom": 0}, "notes_on_the_results": {"notes": ["By their coarse meshes of k-points, the list's energies can be several meV off.", "Spins are opposed in half of the Fe–Fe pairs at 2.88 Å and in all at 3.57 Å. The spins form alternating (1 1 −2) layers, 2.4 Å apart.", "This is the lowest state found from 19 collinear starts. The list's distances and energies, per Fe, are from rougher runs with fewer k-points, on the structure relaxed from parallel spins. With the two compared states relaxed and with the full k-points, this state lies 23 meV per Fe below the state without moments. The list leaves out further states, from −2.2 up.", "In its magnetic order, a distortion shifts atoms by up to 0.01 Å, which is averaged out in the structure that is given."]}}